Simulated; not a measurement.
{"formula": "PHS2", "space_group": "Pna2_1", "property": "relaxed structure and formation energy", "method": {"name": "r²SCAN+rVV10", "program": "dft", "known_error": "On molecular and organic crystals with hydrogen in our tests, none with a Hubbard U, it put 14 formation energies 0.1 eV per atom below their measured enthalpies, and made volumes 5% too small, on average. Its competing phases and elements may have used any of our builds. Put on one zero, their energies agreed within 0.13 meV per atom in nine of ten, but about one magnetic run in fifty ended in another state."}, "notes": ["The hull is built from a list of measured and predicted phases of these elements, in the same method. Most of those were relaxed by a learned potential and then loosely by DFT, which in a few left the potential's cell as it was.", "The formation energy leaves out zero-point energy, which matters with so much hydrogen.", "A label such as S1 counts that element's sites, in the structure's order.", "The gap in r²SCAN+rVV10 is typically 20 to 30% too narrow, by our tests."], "caution": "Some of these results are doubtful; see the notes after them.", "structure": {"cell": {"a": 8.565, "b": 8.41, "c": 4.336}, "sites": [["P", "4a", 0.0914, 0.126, 0], ["H", "4a", 0.121, 0.419, 0.1412], ["S", "4a", 0.0139, 0.3216, 0.2725], ["S", "4a", 0.1324, 0.9351, 0.3114]], "relaxed_in": "r²SCAN+rVV10", "before_relaxation": {"source": "a calculated one from the Alexandria database", "space_group": "Pna2_1", "cell": {"a": 10.044, "b": 8.261, "c": 4.692}, "sites": [["P", "4a", 0.0999, 0.0976, 0], ["H", "4a", 0.1694, 0.3902, 0.09], ["S", "4a", 0.0721, 0.3139, 0.2399], ["S", "4a", 0.0947, 0.9058, 0.3023]]}}, "values": {"formation_energy_eV_per_atom": -0.171, "energy_above_hull_meV_per_atom": 27, "cohesive_energy_eV_per_atom": 3.18, "band_gap_eV": 2.73, "gap_is_direct": false, "least_direct_gap_eV": 2.86, "density_g_per_cm3": 2.04, "volume_Å3_per_atom": 19.52, "magnetic_order": "none", "dimensions_of_bonding": 1, "is_polar": true, "nearest_neighbours_Å": {"H–S": 1.35, "P–S": 2.13}, "neighbours": {"P": "3 S (2 at 2.13 and 1 at 2.15 Å)", "H": "1 S at 1.35 Å, facing 1 S at 2.55 Å (S–H···S 146°)", "S1": "1 H at 1.35 Å and 1 P at 2.13 Å", "S2": "2 P at 2.13 and 2.15 Å (106° apart)"}, "lowest_mixture_of_other_formulas": [{"formula": "P4S7", "space_group": "P2_1/c", "share_of_atoms": 0.458, "formation_energy_eV_per_atom": -0.223, "structure_is_from": "the Materials Project"}, {"formula": "H2S", "space_group": "Pbcm", "share_of_atoms": 0.375, "formation_energy_eV_per_atom": -0.175, "structure_is_from": "the Materials Project"}, {"formula": "PS", "space_group": "P2_1/c", "share_of_atoms": 0.167, "formation_energy_eV_per_atom": -0.182, "structure_is_by_analogy": true}], "energy_above_that_mixture_meV_per_atom": 27}, "notes_on_the_results": {"notes": ["DFT reaches this structure both by itself and after a learned potential has taken the relaxation's first steps. No distortion of lower symmetry was looked for, except any that an order of spins or orbitals brings, so the crystal may be unstable against one.", "The crystal's relaxation moved far from the starting structure.", "Through its 3 S, P shares corners with 2 P (P–S–P 106°).", "The strongest bonds, judged by their lengths, form chains, and the shortest contact between those is H–S at 2.55 Å. Between atoms other than H it is P–S at 3.61 Å.", "The formation energy is relative to black P (measured enthalpies usually start from red P or else from white P, which lies higher), H₂ molecules and orthorhombic S₈.", "The PS in the mixture lies 24 meV per atom below a measured form, which is in space group C2/c (COD 2106562).", "No moments survive from a start with parallel spins.", "The band gap is indirect, from a point near k = (0.42, 0, 0.2) to Γ. The least direct gap lies at a point near k = (0.29, 0.11, 0). Here k is in the reciprocal axes of the conventional cell."]}, "run_times": {"relaxation_and_ground_state": ["The learned potential PET-MAD, first guess at the structure, which DFT may not use (16 atoms): 22 s on 4 vCPUs (AMD EPYC).", "r²SCAN+rVV10 single point, 2 runs (16 atoms, 45 k-points, spin-polarised): 26 to 27 s each on 4 vCPUs (Intel Xeon).", "r²SCAN+rVV10 relaxation, 3 runs (16 atoms): from 8 s (32 k-points, 2 steps) to 43 s (45 k-points, 16 steps) on 16 vCPUs (Intel Xeon), summing to 59 s.", "r²SCAN+rVV10 relaxation, 2 runs (16 atoms): 23 s (24 k-points, 6 steps) and 37 s (16 k-points, 13 steps) on 4 vCPUs (Intel Xeon).", "r²SCAN+rVV10 single point with band energies, 2 runs (16 atoms, 32 k-points): 6 s (bands at 29 k-points) and 10 s (bands at 53 k-points) on 16 vCPUs (Intel Xeon).", "r²SCAN+rVV10 single point with band energies, 2 runs (16 atoms, 32 k-points): 8 s (bands at 5 k-points) and 11 s (bands at 22 k-points) on 4 vCPUs (AMD EPYC).", "Together these used 30 vCPU-minutes."]}}